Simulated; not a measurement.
{"formula": "Cu2MgIn2S5", "space_group": "Cm", "property": "piezoelectric response", "method": {"name": "r²SCAN, from the Berry phases and stresses of strained cells, the Born charges and the vibrations at Γ, at 0 K", "program": "dft", "known_error": "In our tests of r²SCAN on three crystals like wurtzite, d₃₃ was 2 to 20% from the measured one, and a soft crystal's coefficients, or those whose electrons' and atoms' parts largely cancel, can be much further off."}, "notes": ["The coefficients are the independent ones of one domain, in Voigt's notation, with x along a and y in the plane of a and b. e is for a held strain, and d for a free crystal.", "The remaining notes are on the crystal's structure and ground state.", "r²SCAN puts Cu's and Ag's filled d levels too high, so such a compound's gap is typically 0.6 to 1.1 eV too narrow, and can close."], "values": {"largest_longitudinal_e_C_per_m2": 0.33, "largest_longitudinal_d_pC_per_N": 4.8, "largest_shear_d_pC_per_N": 10.0, "size_of_hydrostatic_d_pC_per_N": 0.2, "largest_longitudinal_g_mV_m_per_N": 51.2, "largest_thickness_coupling_k2_percent": 1.0, "largest_shear_thickness_coupling_k2_percent": 3.1, "largest_clamped_film_e31f_C_per_m2": 0.33, "largest_harvesting_figure_GPa": 1.2, "e_C_per_m2": {"e11": -0.18, "e12": 0.03, "e13": 0.12, "e15": 0.23, "e24": -0.32, "e26": 0.06, "e31": 0.18, "e32": -0.2, "e33": 0.01, "e35": 0.06}, "d_pC_per_N": {"d11": -2.3, "d12": 0.6, "d13": 1.5, "d15": 6.5, "d24": -10.0, "d26": -0.1, "d31": 2.5, "d32": -2.5, "d33": 0.0, "d35": 1.6}, "elastic_constants_GPa": {"C11": 114, "C12": 39.0, "C13": 55.5, "C22": 117, "C23": 57.3, "C33": 93.8, "C44": 32.2, "C55": 31.9, "C66": 15.9, "C15": -3.4, "C25": -6.1, "C35": 10.6, "C46": -6.3}}, "structure": {"cell": {"a": 20.493, "b": 3.955, "c": 5.513, "beta": 105.53}, "sites": [["Cu", "2a", 0, 0, 0], ["Cu", "2a", 0.1956, 0, 0.1993], ["Mg", "2a", 0.4039, 0, 0.4137], ["In", "2a", 0.596, 0, 0.6058], ["In", "2a", 0.7974, 0, 0.8161], ["S", "2a", 0.0983, 0, 0.3319], ["S", "2a", 0.2946, 0, 0.5332], ["S", "2a", 0.4984, 0, 0.7833], ["S", "2a", 0.6975, 0, 0.9841], ["S", "2a", 0.904, 0, 0.1547]], "relaxed_in": "r²SCAN", "starting_structure": "a calculated one, made by putting other elements into a structure from the Materials Project or the Crystallography Open Database and relaxing it with the learned potential PET-OMat"}, "ground_state": {"method": "r²SCAN", "program": "dft", "energy_above_hull_meV_per_atom": 23, "magnetic_order": "none"}, "notes_on_the_results": {"notes": ["The longitudinal e is largest in size along (x, y, z) = (−0.10, 0.81, 0.57), at −0.33 C/m². Of that, +0.65 comes from the electrons with the atoms held, and −0.98 from the atoms' shifts.", "A plate's most nearly longitudinal thickness vibration has a coupling k² of up to 1.0%, with the plate's normal along (x, y, z) = (−0.08, 0.80, 0.59). Along it, the static permittivity with the cell held is 10.4, and the stiffness against stretching is 117 GPa. A shear thickness vibration's k² is up to 3.1%, with the normal along b. Its motion is along (x, y, z) = (−0.32, 0.00, 0.95), with an e of 0.32 C/m² in size and a stiffness at zero field of 34.3 GPa. The static permittivity along that normal is 10.7.", "In a film that its substrate holds in the plane, the transverse coefficient e₃₁,f, which is the charge on its faces for a stretch in the plane, is up to 0.33 C/m² in size, with the film's normal along (x, y, z) = (−0.14, 0.80, 0.58). With that normal, e₃₁,f is +0.33 C/m² for a stretch along (x, y, z) = (−0.13, −0.60, 0.79), against +0.26 for one across that. Of the +0.33, −0.58 comes from the electrons with the atoms held, and +0.91 from the atoms' shifts. The harvesting figure e₃₁,f²/ε is up to 1.2 GPa, with the normal along (x, y, z) = (−0.14, 0.80, 0.59), where the film's relative permittivity is 10.5.", "In size, the largest longitudinal d is 4.8 pC/N, along (x, y, z) = (−0.05, 0.81, 0.58). The largest voltage coefficient g of a plate with electrodes on its faces, which is d over the free crystal's permittivity, both along its normal, is 51.2 mV m/N, along (x, y, z) = (−0.05, 0.80, 0.59). The largest shear coefficient of any cut is 10.0 pC/N in size, with the field along b, and the shear in a plane that contains the field. The hydrostatic coefficient, which is the polarisation that an equal pressure on all sides gives, is 0.2 pC/N in size."]}, "run_times": {"this_property": ["r²SCAN DFPT Γ-point phonons, permittivity and Born charges with their ground state (10 atoms, 192 k-points, further k-points of its own for the field's response): 2.2 min on 16 vCPUs (AMD EPYC).", "r²SCAN single point with Berry-phase polarisation, 9 runs (10 atoms, 1,152 k-points): 64 s to 2.9 min each on 16 vCPUs (AMD EPYC), summing to 18 min.", "Together these used 5.3 vCPU-hours."]}}